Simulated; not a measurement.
{"formula": "FrCe2Br8", "space_group": "P-1", "property": "orbital make-up of the electronic states", "method": {"name": "r²SCAN+U (U = 1 eV on Ce), with Löwdin's projections of the states", "program": "dft", "known_error": "We haven't tested it with a U on an f shell, and without a U another choice of orbitals often changes a share by 10 to 60% of itself, and typically moves a centre by 0.1 eV, or by 0.3 for an early metal's d and 0.7 for a metal's p."}, "notes": ["The DFT code projects the states on free atoms' orbitals, made orthogonal by Löwdin's method, and our own script averages over energy, so counts and shares are approximate.", "A shell's centre is the mean energy of the middle 80% of its filled states, over all its element's atoms, and its marks are the means around their 10% and 90% points. Its count includes its share of the bonds, so a formally empty shell has one too.", "Energies are from the valence-band top, and states are counted down to −12 eV, or −17 for Ce 5d and Br 4p. A shell may have gaps between its marks, so its centre is a mean and needn't be a level. Weight in a distant band can pull a mark far out, and the centre too.", "The U lowers the filled states of the shell that it acts on and raises the empty ones, so these figures depend on its size.", "The shares of the highest filled and the lowest empty state are means over any states that are degenerate with them. Those within 0.3 eV can differ, since a flatter band nearby can outweigh that state.", "The rest of the states lies in shells that aren't named, such as most elements' outer s, or in no orbital, as between the atoms. Most metals' empty p shells aren't projected on, so their neighbours' counts and shares take in part of that weight.", "The d shell of Ce is wide enough to take in part of the neighbours' states, so its weight in the filled states can be too high.", "These states are calculated without spin–orbit coupling, which would split Br 4p and Ce 4f.", "The remaining notes are on the crystal's structure and ground state.", "Nearly all the compounds of Fr from which the hull is built are copies of like elements' compounds, so a missing competing phase is likelier than usual.", "In our tests on UO₂, CeO₂ and CeF₃, the gap in r²SCAN+U was about 1 to 3 eV too narrow (against the measured gaps in Chen and Kaltsoyannis, J. Phys. Chem. C 126, 11426, 2022; Lukens et al., Chemical Science, 2023; and Itoh et al., Journal of Luminescence, 2009).", "r²SCAN+U can choose the wrong magnetic order, or give one to a crystal that really has none."], "caution": "The crystal's structure or ground state is in some doubt; see the notes after the results.", "structure": {"cell": {"a": 7.086, "b": 7.143, "c": 9.307, "alpha": 92.28, "beta": 110.12, "gamma": 101.71}, "sites": [["Fr", "1a", 0, 0, 0], ["Ce", "2i", 0.229, 0.3093, 0.56], ["Br", "2i", 0.0771, 0.5872, 0.7119], ["Br", "2i", 0.1576, 0.9178, 0.4111], ["Br", "2i", 0.434, 0.3426, 0.3309], ["Br", "2i", 0.4364, 0.1876, 0.835]], "relaxed_in": "r²SCAN+U (U = 1 eV on Ce)", "starting_structure": "a guess, made by putting other elements into another crystal's structure, with its cell estimated from like compounds, by learned potentials and a fit to DFT's volumes"}, "values": {"filled_shells": {"Ce 5d": {"electrons_per_atom": 1.9, "centre_eV": null, "lower_mark_eV": null, "upper_mark_eV": -1.3}, "Ce 4f": {"electrons_per_atom": 1.0, "centre_eV": -0.62, "lower_mark_eV": -1.9, "upper_mark_eV": 0.0}, "Br 4p": {"electrons_per_atom": 5.3, "centre_eV": -1.74, "lower_mark_eV": -3.0, "upper_mark_eV": -0.8}}, "shares_within_0.3_eV_of_the_valence_band_top_percent": {"Ce 4f": 95, "Br 4p": 4}, "shares_within_0.3_eV_of_the_conduction_band_bottom_percent": {"Ce 4f": 87, "Br 4p": 12, "the rest": 1}, "shares_of_the_highest_filled_state_percent": {"Ce 4f": 91, "Br 4p": 9}, "shares_of_the_lowest_empty_state_percent": {"Ce 4f": 90, "Br 4p": 10}, "other_spins_edge_below_the_valence_band_top_eV": 0.54, "other_spins_edge_above_the_conduction_band_bottom_eV": 1.63, "top_and_bottom_have_opposite_spins": false}, "ground_state": {"method": "r²SCAN+U", "program": "dft", "energy_above_hull_meV_per_atom": 45, "magnetic_order": "ferromagnetic", "kind_of_order_is_decided_in_this_method": false}, "notes_on_the_results": {"notes": ["Part of Ce 5d lies far down, among the s bands, which pull its lower mark down to −13.2 eV, and can pull its centre too, which comes out at −3.42 eV, so neither is given as a value.", "The remaining notes are on the crystal's structure and ground state.", "The crystal's relaxation began in space group C2/m with 11 atoms in the primitive cell, and didn't keep that symmetry.", "The magnetic order is undecided, since the lowest states are too close to rank with confidence.", "The electrons with a U may settle in several states, and this is the lowest that a search found in this cell. An order of f orbitals can distort a crystal far more here than it really does."]}, "run_times": {"this_property": ["r²SCAN+U single point with density of states (11 atoms, 120 k-points, 504-point k-mesh for the density of states, spin-polarised): 3.4 min on 16 vCPUs (Intel Xeon)."]}}